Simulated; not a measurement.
{"formula": "SrPd2Ag2Al", "space_group": "Cmmm", "property": "relaxed structure and formation energy", "method": {"name": "r²SCAN", "program": "dft", "known_error": "On alloys and other crystals with few anions or none in our tests, it missed measured formation enthalpies by 0.05 eV per atom and volumes by 1.5% on average. Its competing phases and elements may have used any of our builds. Put on one zero, their energies agreed within 0.13 meV per atom in nine of ten, but about one magnetic run in fifty ended in another state."}, "notes": ["A learned potential took the relaxation's first steps, and DFT finished it. No distortion of lower symmetry was looked for, except any that an order of spins or orbitals brings, so the crystal may be unstable against one.", "The hull is built from a list of measured and predicted phases of these elements, in the same method. Most of those were relaxed by a learned potential and then loosely by DFT, which in a few left the potential's cell as it was.", "In our tests the cohesive energies of 22 transition metals missed by 0.4 eV per atom on average, and a compound carries its elements' errors in proportion.", "The states at the Fermi level are averaged over about 0.1 eV.", "Our list of phases has no other structure of this formula, so none was compared."], "values": {"formation_energy_eV_per_atom": -0.484, "energy_above_hull_meV_per_atom": 84, "cohesive_energy_eV_per_atom": 3.7, "band_gap_eV": 0.0, "states_at_fermi_level_per_eV_per_atom": 0.41, "unenhanced_sommerfeld_coefficient_mJ_per_K2_per_mol_of_atoms": 0.96, "density_g_per_cm3": 7.73, "volume_Å3_per_atom": 19.45, "magnetic_order": "none", "dimensions_of_bonding": 3, "is_polar": false, "nearest_neighbours_Å": {"Ag–Al": 2.67, "Pd–Al": 2.67, "Sr–Ag": 3.08}, "neighbours": {"Sr": "6 Ag (2 at 3.08 and 4 at 3.21 Å), 8 Pd at 3.50 Å and 4 Al at 3.65 Å", "Pd": "2 Al at 2.67 Å, 4 Ag at 2.80 Å, 2 Pd at 2.87 Å and 4 Sr at 3.50 Å [distorted icosahedron]", "Ag": "2 Al at 2.67 Å, 4 Pd at 2.80 Å, 3 Ag (1 at 2.86 and 2 at 3.31 Å) and 3 Sr (1 at 3.08 and 2 at 3.21 Å)", "Al": "4 Ag at 2.67 Å, 4 Pd at 2.67 Å and 4 Sr at 3.65 Å [icosahedron]"}, "lowest_mixture_of_other_formulas": [{"formula": "SrAg5", "space_group": "P6/mmm", "share_of_atoms": 0.4, "formation_energy_eV_per_atom": -0.181, "structure_is_from": "the Materials Project"}, {"formula": "SrPd3Al2", "space_group": "P6/mmm", "share_of_atoms": 0.3, "formation_energy_eV_per_atom": -0.858, "structure_is_by_analogy": true}, {"formula": "Sr3Pd7Al2", "space_group": "R-3m", "share_of_atoms": 0.2, "formation_energy_eV_per_atom": -0.773, "structure_is_by_analogy": true}, {"formula": "Pd2Al", "space_group": "Pnma", "share_of_atoms": 0.1, "formation_energy_eV_per_atom": -0.828, "structure_is_from": "the Materials Project"}], "energy_above_that_mixture_meV_per_atom": 84}, "structure": {"cell": {"a": 5.744, "b": 9.009, "c": 4.509}, "sites": [["Sr", "2a", 0, 0, 0], ["Pd", "4f", 0.25, 0.25, 0.5], ["Ag", "4i", 0, 0.3413, 0], ["Al", "2c", 0.5, 0, 0.5]], "relaxed_in": "r²SCAN", "before_relaxation": {"source": "a calculated one from the Open Quantum Materials Database", "space_group": "Cmmm", "cell": {"a": 5.705, "b": 9.101, "c": 4.54}, "sites": [["Sr", "2a", 0, 0, 0], ["Pd", "4f", 0.25, 0.25, 0.5], ["Ag", "4i", 0, 0.3415, 0], ["Al", "2c", 0.5, 0, 0.5]]}}, "notes_on_the_results": {"notes": ["The formation energy is relative to fcc Sr (ferromagnetic in r²SCAN, unlike the real metal; the moments lower that metal by about 8 meV per Sr atom), fcc Pd (ferromagnetic in r²SCAN, unlike the real metal; the moments lower that metal by about 10 meV per Pd atom), fcc Ag and fcc Al.", "No lower state came from starting with parallel spins."]}, "run_times": {"relaxation_and_ground_state": ["The learned potential PET-MAD, first guess at the structure, which DFT may not use (6 atoms): 11 s on 4 vCPUs (AMD EPYC).", "r²SCAN single point, 5 runs (6 atoms): from 4 s (256 k-points, light settings) to 24 s (756 k-points) on 4 vCPUs, summing to 58 s.", "r²SCAN relaxation (6 atoms, 360 k-points, 4 steps): 18 s on 4 vCPUs (Intel Xeon).", "r²SCAN relaxation (6 atoms, 756 k-points, 4 steps): 15 s on 16 vCPUs (Intel Xeon).", "r²SCAN single point with band energies (6 atoms, 360 k-points, bands at 283 k-points): 27 s on 16 vCPUs (Intel Xeon).", "Together these used 17 vCPU-minutes."]}}